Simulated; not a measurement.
{"formula": "CuCrP2S6", "space_group": "P2_1/c", "property": "band gap and magnetic moments under pressure", "method": {"name": "r²SCAN+rVV10, from cells of slightly less and more volume with the shape and atoms relaxed, at 0 K", "program": "dft", "known_error": "In our tests of r²SCAN on nine mostly stiff crystals without moments, the gap's dE/d ln V was on average 1.0 eV from the measured one and its dE/dP 7 meV per GPa, though a soft crystal's error per GPa can be many times that, and those tests say nothing of a magnet's slopes."}, "notes": ["Its molecules, chains or layers are only weakly bound to one another, so the modulus, and any slope per GPa, is rough.", "The remaining notes are on the crystal's structure and ground state.", "A measured crystal that otherwise matches it is reported with a distortion to a lower symmetry, which the calculated one lacks.", "Without a U, the gap in r²SCAN+rVV10 of a compound with moments on an open d shell can be several times too narrow.", "r²SCAN+rVV10 can choose the wrong magnetic order, or give one to a crystal that really has none."], "caution": "Some of these results are doubtful; see the notes after them.", "structure": {"cell": {"a": 5.936, "b": 10.295, "c": 13.448, "beta": 106.62}, "sites": [["Cu", "4e", 0.179, 0.2517, 0.1394], ["Cr", "4e", 0.2514, 0.585, 0.2492], ["P", "4e", 0.2057, 0.5859, 0.6678], ["P", "4e", 0.3115, 0.5787, 0.836], ["S", "4e", -0.0033, 0.0605, 0.6223], ["S", "4e", 0.0224, 0.571, 0.3744], ["S", "4e", 0.0228, 0.7476, 0.1299], ["S", "4e", 0.4667, 0.7417, 0.3802], ["S", "4e", 0.4857, 0.5806, 0.1266], ["S", "4e", 0.4903, 0.072, 0.8695]], "relaxed_in": "r²SCAN+rVV10", "starting_structure": "a calculated one from the Materials Project"}, "values": {"gap_slope_with_pressure_meV_per_GPa": 34.3, "gap_slope_with_log_volume_eV": -1.02, "least_direct_gap_slope_with_log_volume_eV": -0.89, "log_moment_slope_with_log_volume": 0.17, "hydrostatic_bulk_modulus_GPa": 29.8}, "ground_state": {"method": "r²SCAN+rVV10", "program": "dft", "energy_above_hull_meV_per_atom": 0, "band_gap_eV": 1.47, "magnetic_order": "antiferromagnetic", "kind_of_order_is_decided_in_this_method": false}, "notes_on_the_results": {"notes": ["With 2% less and more volume (steps of 0.02 in ln V), and the shape and atoms relaxed, in the same magnetic order, the pressure changes by +0.66 and −0.53 GPa, which is a bulk modulus of 29.8 GPa. Each 1% of volume changes a by 0.13%, b by 0.13% and c by 0.67%, and the angles too.", "The r²SCAN+rVV10 gap changes by +20 meV when squeezed and by −21 meV when stretched, so dE/d ln V is −1.02 eV and dE/dP is 34.3 meV per GPa.", "The least direct gap changes by +17 meV when squeezed and by −19 meV when stretched, so its dE/d ln V is −0.89 eV and its dE/dP is 29.9 meV per GPa.", "The integral of the spin density's size, which is 0.36 μB per atom, changes by −0.35% when squeezed and by +0.32% when stretched, so d ln m/d ln V is 0.17.", "A slope of under 1 eV in the volume is within the method's error, so even its sign is unsure.", "The remaining notes are on the crystal's structure and ground state.", "The magnetic order is undecided, since the lowest states are too close to rank with confidence.", "The gap depends on the order: in r²SCAN+rVV10 and on the same k-points, another state, with a net moment of 3.0 μB per formula unit, has a gap that is 0.08 eV narrower."]}, "run_times": {"this_property": ["r²SCAN+rVV10 relaxation in a fixed cell, 7 runs (40 atoms, 48 k-points, spin-polarised): from 2.0 min (3 steps) to 6.8 min (6 steps) on 16 vCPUs (Intel Xeon), summing to 29 min.", "r²SCAN+rVV10 single point with band energies, 3 runs (40 atoms, 48 k-points, spin-polarised): from 1.9 min to 2.9 min (both of those: bands at 39 k-points) on 16 vCPUs (Intel Xeon), summing to 7.8 min.", "Together these used 9.7 vCPU-hours."]}}